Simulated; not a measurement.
{"series": "The ions of Hf(NH2)X, in the gas", "what_changes": "the ligand X", "about": "These values are gathered from the members' own records, and the series may have further members that aren't given here. A pair of members is compared in the methods that have both. The methods disagree on it if two put it in opposite orders, each by more than any stated margin, and it's otherwise too close to tell if one is within that margin. Signs are counted likewise. A percentage is null where the mean size is within the margin. Agreement between methods doesn't show that they're right.", "quantities": [{"quantity": "the vertical ionisation energy, in eV", "methods_and_checks": ["Single points in PySCF, in a triple-zeta basis with diffuse functions (quadruple zeta for CCSD(T)), on ωB97X-D3(BJ) structures, with a shared spin–orbit shift and, unless the value is vertical, zero-point energy. A member may never have been made. The check that follows covers only the members that are marked as within it. On 24 measured vertical ionisation energies of transition metals' compounds (d⁰ and d¹⁰ halides and oxides, metallocenes and two carbonyls), ωB97M-V is off by a mean of 0.22 eV (2.3%), which passes the limit of 5% that was set beforehand, as do its trends."], "members": [{"member": "HfCp(NH2) (X = Cp)", "note": "In ωB97M-V, HfCp(NH2) is a mixture of spins (⟨S²⟩ is 0.29, against 0.00 for a pure singlet), and no energy is corrected for that.", "ωB97M-V": 6.29, "PBE0-D3(BJ)": 6.19, "r²SCAN-D4": 6.27, "B2GP-PLYP-D3(BJ)": 6.15, "CCSD(T)": 6.26}, {"member": "HfF(NH2) (X = F)", "ωB97M-V": 7.28, "PBE0-D3(BJ)": 7.06, "r²SCAN-D4": 7.06, "B2GP-PLYP-D3(BJ)": 7.15, "CCSD(T)": 7.34}, {"member": "HfCl(NH2) (X = Cl)", "ωB97M-V": 7.39, "PBE0-D3(BJ)": 7.2, "r²SCAN-D4": 7.24, "B2GP-PLYP-D3(BJ)": 7.24, "CCSD(T)": 7.42}, {"member": "Hf(NH2)2 (X = NH2, amido)", "ωB97M-V": 6.63, "PBE0-D3(BJ)": 6.4, "r²SCAN-D4": 6.26, "B2GP-PLYP-D3(BJ)": 6.5, "CCSD(T)": 6.69}, {"member": "Hf(NH2)(NMe2) (X = NMe2, dimethylamido)", "ωB97M-V": 6.33, "PBE0-D3(BJ)": 6.08, "r²SCAN-D4": 5.93, "B2GP-PLYP-D3(BJ)": 6.17, "CCSD(T)": 6.38}], "agreement": {"margin": 0.05, "all methods": {"on_each_member's_sign": {"agree": 5, "disagree": 0}, "on_each_pair's_order": {"agree": 8, "disagree": 1, "too_close_to_tell": 1}}, "PBE0-D3(BJ) against ωB97M-V": {"on_each_member's_sign": {"agree": 5, "disagree": 0}, "on_each_pair's_order": {"agree": 9, "disagree": 0, "too_close_to_tell": 1}, "mean_difference": -0.198, "mean_absolute_difference_as_percent_of_the_mean_size": 2.9, "mean_absolute_difference_in_changes_between_members_as_percent_of_their_mean_size": 10.8}, "r²SCAN-D4 against ωB97M-V": {"on_each_member's_sign": {"agree": 5, "disagree": 0}, "on_each_pair's_order": {"agree": 8, "disagree": 0, "too_close_to_tell": 2}, "mean_difference": -0.232, "mean_absolute_difference_as_percent_of_the_mean_size": 3.4, "mean_absolute_difference_in_changes_between_members_as_percent_of_their_mean_size": 31.1}, "B2GP-PLYP-D3(BJ) against ωB97M-V": {"on_each_member's_sign": {"agree": 5, "disagree": 0}, "on_each_pair's_order": {"agree": 9, "disagree": 0, "too_close_to_tell": 1}, "mean_difference": -0.142, "mean_absolute_difference_as_percent_of_the_mean_size": 2.1, "mean_absolute_difference_in_changes_between_members_as_percent_of_their_mean_size": 2.5}, "CCSD(T) against ωB97M-V": {"on_each_member's_sign": {"agree": 5, "disagree": 0}, "on_each_pair's_order": {"agree": 9, "disagree": 0, "too_close_to_tell": 1}, "mean_difference": 0.034, "mean_absolute_difference_as_percent_of_the_mean_size": 0.7, "mean_absolute_difference_in_changes_between_members_as_percent_of_their_mean_size": 6.7}}}, {"quantity": "the adiabatic ionisation energy, in eV", "methods_and_checks": ["Single points in PySCF, in a triple-zeta basis with diffuse functions (quadruple zeta for CCSD(T)), on ωB97X-D3(BJ) structures, with a shared spin–orbit shift and, unless the value is vertical, zero-point energy. A member may never have been made. Each ion has the lowest form that any start reached. Other isomers weren't searched for, and may lie lower. The check that follows covers only the members that are marked as within it. On 23 measured adiabatic ionisation energies of transition metals' compounds (small oxides, carbonyls, Cp compounds and three monofluorides), ωB97M-V is off by a mean of 0.22 eV (2.9%), which passes the limit of 5% that was set beforehand, as do its trends."], "members": [{"member": "HfCp(NH2) (X = Cp)", "note": "In ωB97M-V, HfCp(NH2) is a mixture of spins (⟨S²⟩ is 0.29, against 0.00 for a pure singlet), and no energy is corrected for that.", "ωB97M-V": 6.01, "PBE0-D3(BJ)": 5.84, "r²SCAN-D4": 5.84, "B2GP-PLYP-D3(BJ)": 5.89, "CCSD(T)": 6.02}, {"member": "HfF(NH2) (X = F)", "ωB97M-V": 7.0, "PBE0-D3(BJ)": 6.73, "r²SCAN-D4": 6.68, "B2GP-PLYP-D3(BJ)": 6.89, "CCSD(T)": 7.1}, {"member": "HfCl(NH2) (X = Cl)", "ωB97M-V": 6.99, "PBE0-D3(BJ)": 6.75, "r²SCAN-D4": 6.69, "B2GP-PLYP-D3(BJ)": 6.87, "CCSD(T)": 7.08}, {"member": "Hf(NH2)2 (X = NH2, amido)", "ωB97M-V": 6.36, "PBE0-D3(BJ)": 6.1, "r²SCAN-D4": 5.88, "B2GP-PLYP-D3(BJ)": 6.26, "CCSD(T)": 6.47}, {"member": "Hf(NH2)(NMe2) (X = NMe2, dimethylamido)", "ωB97M-V": 6.12, "PBE0-D3(BJ)": 5.86, "r²SCAN-D4": 5.66, "B2GP-PLYP-D3(BJ)": 5.98, "CCSD(T)": 6.21}], "agreement": {"margin": 0.05, "all methods": {"on_each_member's_sign": {"agree": 5, "disagree": 0}, "on_each_pair's_order": {"agree": 7, "disagree": 1, "too_close_to_tell": 2}}, "PBE0-D3(BJ) against ωB97M-V": {"on_each_member's_sign": {"agree": 5, "disagree": 0}, "on_each_pair's_order": {"agree": 8, "disagree": 0, "too_close_to_tell": 2}, "mean_difference": -0.24, "mean_absolute_difference_as_percent_of_the_mean_size": 3.7, "mean_absolute_difference_in_changes_between_members_as_percent_of_their_mean_size": 7.7}, "r²SCAN-D4 against ωB97M-V": {"on_each_member's_sign": {"agree": 5, "disagree": 0}, "on_each_pair's_order": {"agree": 7, "disagree": 1, "too_close_to_tell": 2}, "mean_difference": -0.346, "mean_absolute_difference_as_percent_of_the_mean_size": 5.3, "mean_absolute_difference_in_changes_between_members_as_percent_of_their_mean_size": 27.4}, "B2GP-PLYP-D3(BJ) against ωB97M-V": {"on_each_member's_sign": {"agree": 5, "disagree": 0}, "on_each_pair's_order": {"agree": 9, "disagree": 0, "too_close_to_tell": 1}, "mean_difference": -0.118, "mean_absolute_difference_as_percent_of_the_mean_size": 1.8, "mean_absolute_difference_in_changes_between_members_as_percent_of_their_mean_size": 3.2}, "CCSD(T) against ωB97M-V": {"on_each_member's_sign": {"agree": 5, "disagree": 0}, "on_each_pair's_order": {"agree": 9, "disagree": 0, "too_close_to_tell": 1}, "mean_difference": 0.08, "mean_absolute_difference_as_percent_of_the_mean_size": 1.2, "mean_absolute_difference_in_changes_between_members_as_percent_of_their_mean_size": 7.4}}}, {"quantity": "the adiabatic electron affinity, in eV"}, {"quantity": "the peak of the total cross section for ionisation by electrons, in Å²", "methods_and_checks": ["The binary-encounter-Bethe (BEB) model, on PySCF's Hartree–Fock orbitals with its threshold moved to DFT's ionisation energy, or on G₀W₀'s levels from ωB97X-D3(BJ). Both have core potentials beyond Ne. On 1 measured peak cross section of a transition metal's compound, BEB on Hartree–Fock's levels is off by 0.30 Å² (2.0%), but that is too few to judge."], "members": [{"member": "HfCp(NH2) (X = Cp)", "note": "In ωB97M-V, HfCp(NH2) is a mixture of spins (⟨S²⟩ is 0.29, against 0.00 for a pure singlet), and no energy is corrected for that.", "BEB on Hartree–Fock's levels": 19.2, "BEB on G₀W₀'s levels": 21.5}, {"member": "HfF(NH2) (X = F)", "BEB on Hartree–Fock's levels": 8.26, "BEB on G₀W₀'s levels": 9.43}, {"member": "HfCl(NH2) (X = Cl)", "BEB on Hartree–Fock's levels": 10.8, "BEB on G₀W₀'s levels": 12.1}, {"member": "Hf(NH2)2 (X = NH2, amido)", "BEB on Hartree–Fock's levels": 10.8, "BEB on G₀W₀'s levels": 12.1}, {"member": "Hf(NH2)(NMe2) (X = NMe2, dimethylamido)", "BEB on Hartree–Fock's levels": 15.9, "BEB on G₀W₀'s levels": 18.0}], "agreement": {"BEB on G₀W₀'s levels against BEB on Hartree–Fock's levels": {"on_each_member's_sign": {"agree": 5, "disagree": 0}, "on_each_pair's_order": {"agree": 9, "disagree": 0, "too_close_to_tell": 1}, "mean_difference": 1.63, "mean_absolute_difference_as_percent_of_the_mean_size": 12.6, "mean_absolute_difference_in_changes_between_members_as_percent_of_their_mean_size": 11.3}}}, {"quantity": "the mean static electronic polarisability, in Å³", "methods_and_checks": ["ωB97M-V without its VV10 term, in PySCF, with all electrons in x2c-TZVPPall and diffuse functions. The polarisability is the electronic part alone, from the dipole in small static fields. The check that follows covers only the members that are marked as within it. On 16 measured polarisabilities (of hydrides, halides, three metallocenes and OsO4), ωB97M-V is off by a mean of 0.31 Å³ (3.6%), which passes the limit of 6% that was set beforehand, as do its trends."], "members": [{"member": "HfCp(NH2) (X = Cp)", "note": "In ωB97M-V, HfCp(NH2) is a mixture of spins (⟨S²⟩ is 0.29, against 0.00 for a pure singlet), and no energy is corrected for that.", "ωB97M-V": 18.3}, {"member": "HfF(NH2) (X = F)", "ωB97M-V": 12.3}, {"member": "HfCl(NH2) (X = Cl)", "ωB97M-V": 13.5}, {"member": "Hf(NH2)2 (X = NH2, amido)", "ωB97M-V": 14.6}, {"member": "Hf(NH2)(NMe2) (X = NMe2, dimethylamido)", "ωB97M-V": 18.5}]}]}